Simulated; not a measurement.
{"material": "ZrO2 with Ba on 3.12% of the cation sites and compensating vacancies on 1.56% of the O sites, as a (111) film at -1% biaxial strain", "wanted": "its permittivity, stiffness and piezoelectric constants", "series": ["Fluorite oxides with 1 Ba on cation sites and 1 anion vacancy, in a cell of 32 formula units, as a (111) film at -1% strain: the host changes", "ZrO2 with 1 X on cation sites and 1 anion vacancy, in a cell of 32 formula units, as a (111) film at -1% strain: the element X changes", "ZrO2 with 1 Ba on cation sites and 1 anion vacancy, in a cell of 32 formula units, as a (111) film: the strain changes"], "method": "Plane-wave PAW DFT in our DFT code, at 0 K, in a neutral periodic cell of 32 formula units, Zr31BaO63, with a smooth cutoff centred at 570 eV (510 in HSE06). Structures were searched with the learned potential PET-MAD, and relaxed on the forces of r²SCAN+rVV10. The cations are in one fixed quasi-random arrangement. Vacancies and guest anions are on the lowest sites that a search of each stress-free phase found. The search for the tetragonal phase leans against forms in which Hf and Zr lose their eighth bond, so such a form can lie lower. The film is a bulk cell with no surfaces, whose plane is held at this strain from the same composition's stress-free polar phase (positive is tensile). It can stretch and shear out of that plane. The other phases are clamped to that plane, each in the lowest of the orientations that fit it best. One that wasn't found may last in an orientation that fits less well. Values in r²SCAN, PBEsol and LDA are each relaxed again in that functional, on its own lattice. Gaps are between the last filled and the first empty level on four k-points that include Γ, after a search for lower electronic states, and HSE06's are on the r²SCAN+rVV10 structures. Optical permittivities and Born charges are by perturbation theory, on k-points that our DFT code refines. The ions' harmonic response, the stiffness and the Berry phases are by finite differences on the k-point (¼, ¼, ¼).", "definitions": "Permittivities are relative and at fixed strain, stiffnesses are at fixed field, and piezoelectric constants are the proper ones. All are those of one domain, with no part from moving walls, hopping defects or a change of phase. Axes 1, 2 and 3 are x, y and z, which lie along or near each cell's a, b and c. In the polar phase a is the long axis, and c points along the polarisation as counted from the fluorite structure. The tetragonal phase has a cell like the fluorite's, and its fourfold axis is that of its largest shift, which is usually a. d33f is along the normal of the film, with the plane across it clamped. A mean is a third of the trace. Stiffnesses are the slopes of the stress in the strained state, and C13 is that of σ3. The effective polar frequency is that at which one vibration with all the Born charges' strength would give the ions' part of the permittivity. The shifts are means along axis 3, for a field or a strain along it, and linearity is tested only there. Coordinations are Hoppe's effective ones.", "known_errors": ["Mean errors of r²SCAN+rVV10 against measurements at room temperature, with marks that were set beforehand: monoclinic and polar fluorites' static permittivity, 17% on 4 values (mark 25%); bulk yttria-stabilised zirconia's static permittivity, 21% on 4 values (mark 20%) and 44% on 1 change with doping, which misses; doped tetragonal and cubic films' static permittivity, 41% on 6 values (mark 25%), which misses; yttria-stabilised zirconia's optical permittivity, 9% on 1 value (mark 10%).", "For HfO2 and its alloys alone, the sizes were off by these amounts: static permittivity −31 to +145% (8 values).", "For ZrO2 and its alloys alone, the sizes were off by these amounts: static permittivity −11 to +27% (6 values); optical permittivity +9% (1 value).", "Laboratories differ by up to about half on these permittivities. Stiffnesses, piezoelectric constants, strained films and uncompensated vacancies weren't checked against measurements.", "Against denser k-meshes, in one or two doped cells, the semilocal permittivities, stiffnesses and e33 moved by 0.2% at most, and the shears' e by under 2%, but the one k-point splits tetragonal HfO2's two equal principal values by up to 6%.", "In 16 polar cells VASP, along our DFT code's patterns of shifts, differed on average by 2.9% in the ions' part of ε33, 3.7% in e33 and 0.6% in C33.", "In 3 doped hafnias, the standard deviation between two or three quasi-random arrangements was 0 to 2% in the monoclinic phase's mean static permittivity, 1 to 5% in the polar one's, 18 to 39% in the tetragonal one's and 7 to 43% in e33.", "In 5 doped zirconias, the standard deviation between two or three quasi-random arrangements was 0 to 1% in the monoclinic phase's mean static permittivity, 1 to 10% in the polar one's, 2 to 7% in the tetragonal one's and 3 to 32% in e33."], "doubts": ["Some of these results are doubtful; see the notes after them."], "phases": {"polar orthorhombic (Pca2₁)": {"mean_static_permittivity": {"r²SCAN+rVV10": 24.6, "r²SCAN": 25.4, "PBEsol": 25.9, "LDA": 24.3}, "static_permittivity_normal_to_the_film": {"r²SCAN+rVV10": 25.4, "r²SCAN": 26.4, "PBEsol": 26.8, "LDA": 25.0}, "static_permittivity_11_22_33": {"r²SCAN+rVV10": [21.3, 25.2, 27.2], "r²SCAN": [21.9, 26.3, 27.9], "PBEsol": [22.5, 27.1, 28.0], "LDA": [21.1, 25.2, 26.6]}, "mean_optical_permittivity": {"r²SCAN+rVV10": 5.04, "r²SCAN": 5.01, "PBEsol": 5.49, "LDA": 5.48}, "e33_C_per_m2": {"r²SCAN+rVV10": -1.94, "r²SCAN": -1.66, "PBEsol": -1.83, "LDA": -2.23}, "e31_C_per_m2": {"r²SCAN+rVV10": -1.45, "r²SCAN": -1.64, "PBEsol": -1.35, "LDA": -1.1}, "e32_C_per_m2": {"r²SCAN+rVV10": -2.16, "r²SCAN": -2.11, "PBEsol": -2.05, "LDA": -2.07}, "e15_C_per_m2": {"r²SCAN+rVV10": -0.21, "r²SCAN": -0.26, "PBEsol": -0.21, "LDA": -0.14}, "e24_C_per_m2": {"r²SCAN+rVV10": 0.65, "r²SCAN": 0.66, "PBEsol": 0.7, "LDA": 0.69}, "d33f_pm_per_V": {"r²SCAN+rVV10": -3.54, "r²SCAN": -3.81, "PBEsol": -3.51, "LDA": -3.25}, "C11_C22_C33_GPa": {"r²SCAN+rVV10": [381, 353, 348], "r²SCAN": [363, 355, 357], "PBEsol": [368, 343, 339], "LDA": [399, 356, 340]}, "C23_C13_C12_GPa": {"r²SCAN+rVV10": [116, 115, 148], "r²SCAN": [118, 109, 138], "PBEsol": [115, 116, 146], "LDA": [118, 129, 163]}, "C44_C55_C66_GPa": {"r²SCAN+rVV10": [87, 89, 119], "r²SCAN": [85, 83, 114], "PBEsol": [81, 83, 112], "LDA": [86, 92, 121]}, "gap_eV": {"r²SCAN+rVV10": 4.21, "r²SCAN": 4.22, "PBEsol": 3.69, "LDA": 3.69, "HSE06": 5.28}, "lattice_constants_A": {"r²SCAN+rVV10": [5.268, 5.043, 5.088], "r²SCAN": [5.283, 5.056, 5.105], "PBEsol": [5.253, 5.034, 5.077], "LDA": [5.21, 4.999, 5.034]}, "what_explains_them_in_r²SCAN+rVV10": {"angles_deg": [89.3, 89.3, 89.3], "volume_per_cation_site_A3": 33.79, "density_g_per_cm3": 6.102, "by_element": {"Ba": {"coordination": 6.9, "bond_A": 2.593, "bader_charge_e": 1.53, "mean_born_charge_e": 2.87, "shift_against_O_pm_per_MV_per_cm": 0.52, "shift_against_O_pm_per_percent_of_strain": -1.53}, "Zr": {"coordination": 6.6, "bond_A": 2.137, "bader_charge_e": 2.68, "mean_born_charge_e": 5.36, "shift_against_O_pm_per_MV_per_cm": 0.94, "shift_against_O_pm_per_percent_of_strain": -1.36}, "O": {"coordination": 3.3, "bond_A": 2.137, "bader_charge_e": -1.34, "mean_born_charge_e": -2.68}}, "mean_stress_in_the_plane_GPa": -3.9, "anions'_mean_polar_shift_A": 0.301, "vacancies'_and_guest_anions'_sites": [{"what": "anion vacancy", "bonded_sites": ["Ba", "Zr", "Zr"], "nearest_dopant_A": 2.0}], "effective_polar_frequency_per_cm": 307, "ions'_part_of_the_permittivity_33": {"linear": 22.3, "between fields of ±1 MV/cm": 22.3}, "with_the_ions_clamped": {"e33_C_per_m2": 0.61, "C33_GPa": 416}, "ions'_part_of_e33_C_per_m2": {"linear": -2.54, "between strains of ±0.5%": -2.55}}}, "tetragonal (P4₂/nmc)": {"orientation": "It has its fourfold axis at about 55° to the film's normal.", "mean_static_permittivity": {"r²SCAN+rVV10": 52.4, "r²SCAN": 38.2, "PBEsol": 59.6, "LDA": 48.9}, "static_permittivity_normal_to_the_film": {"r²SCAN+rVV10": 66.5, "r²SCAN": 39.3, "PBEsol": 76.1, "LDA": 63.4}, "static_permittivity's_principal_values": {"r²SCAN+rVV10": [20.9, 50.4, 85.9], "r²SCAN": [20.5, 46.0, 48.2], "PBEsol": [22.9, 57.7, 98.4], "LDA": [22.8, 42.8, 81.1]}, "mean_optical_permittivity": {"r²SCAN+rVV10": 5.06, "r²SCAN": 4.99, "PBEsol": 5.52, "LDA": 5.54}, "gap_eV": {"r²SCAN+rVV10": 4.42, "r²SCAN": 4.47, "PBEsol": 3.87, "LDA": 3.83, "HSE06": 5.54}, "lattice_constants_A": {"r²SCAN+rVV10": [5.216, 5.104, 5.1], "r²SCAN": [5.26, 5.119, 5.125], "PBEsol": [5.197, 5.093, 5.089], "LDA": [5.131, 5.054, 5.049]}, "share_of_Hf_and_Zr_with_eight_bonds_of_those_that_vacancies_allow": {"r²SCAN+rVV10": 0.88, "r²SCAN": 0.7, "PBEsol": 0.88, "LDA": 0.88}, "what_explains_them_in_r²SCAN+rVV10": {"angles_deg": [88.5, 89.8, 89.2], "volume_per_cation_site_A3": 33.93, "density_g_per_cm3": 6.076, "by_element": {"Ba": {"coordination": 7.4, "bond_A": 2.582, "bader_charge_e": 1.53, "mean_born_charge_e": 2.83, "shift_against_O_pm_per_MV_per_cm": 4.52}, "Zr": {"coordination": 6.5, "bond_A": 2.148, "bader_charge_e": 2.69, "mean_born_charge_e": 5.42, "shift_against_O_pm_per_MV_per_cm": 4.1}, "O": {"coordination": 3.3, "bond_A": 2.151, "bader_charge_e": -1.35, "mean_born_charge_e": -2.71}}, "mean_stress_in_the_plane_GPa": -0.8, "anions'_mean_tetragonal_shift_along_a_b_c_A": [0.27, 0.01, 0.01], "vacancies'_and_guest_anions'_sites": [{"what": "anion vacancy", "bonded_sites": ["Ba", "Zr", "Zr", "Zr"], "nearest_dopant_A": 2.1}], "effective_polar_frequency_per_cm": 198, "ions'_part_of_the_permittivity_33": {"linear": 68.5, "between fields of ±1 MV/cm": 96.5}}}, "monoclinic (P2₁/c)": {"not_found": "It relaxed to a structure nearer to the tetragonal phase. It ended 0.20 Å rms from the pure tetragonal phase, with 1 atom over 0.7 Å from its sites, and 10% of the way to the polar phase."}}, "changes": {"from": "ZrO2 with Ba on 3.12% of the cation sites and compensating vacancies on 1.56% of the O sites, as a (111) film at 0% biaxial strain", "the polar phase's static permittivity normal to the film": {"r²SCAN+rVV10": -0.1, "r²SCAN": 0.0, "PBEsol": -0.1, "LDA": 0.0, "methods_agree_on_the_sign": "too close to tell"}, "the polar phase's e33, in C/m²": {"r²SCAN+rVV10": -0.29, "r²SCAN": -0.22, "PBEsol": -0.27, "LDA": -0.37, "methods_agree_on_the_sign": "yes"}, "the polar phase's d33 with its plane clamped, in pm/V": {"r²SCAN+rVV10": -0.64, "r²SCAN": -0.64, "PBEsol": -0.72, "LDA": -0.79, "methods_agree_on_the_sign": "yes"}, "the tetragonal phase's static permittivity normal to the film, with its fourfold axis at about 55° to the film's normal": {"r²SCAN+rVV10": 14.0, "r²SCAN": -16.5, "PBEsol": 23.0, "LDA": 18.6, "methods_agree_on_the_sign": "no"}}, "r²SCAN+rVV10_structure_of_the_polar_phase": {"cell_A": [[10.536, 0.063, 0.058], [0.059, 10.086, 0.058], [0.059, 0.063, 10.176]], "fractional_positions": {"Ba": "0.0075 0.0340 0.0095", "Zr": "0.9807 0.9902 0.5021; 0.0126 0.7598 0.7558; 0.0130 0.7565 0.2502; 0.9847 0.4826 0.9982; 0.9822 0.4965 0.5018; 0.0150 0.2592 0.7387; 0.0107 0.2651 0.2713; 0.7660 0.9868 0.7471; 0.7625 0.9866 0.2494; 0.7390 0.7609 0.0020; 0.7333 0.7586 0.5008; 0.7653 0.4878 0.7509; 0.7633 0.4903 0.2474; 0.7272 0.2559 0.9993; 0.7280 0.2557 0.4975; 0.4831 0.9879 0.9996; 0.4816 0.9881 0.5006; 0.5172 0.7569 0.7519; 0.5151 0.7573 0.2511; 0.4892 0.4951 0.9984; 0.4836 0.4921 0.4976; 0.5169 0.2564 0.7473; 0.5127 0.2563 0.2497; 0.2636 0.9842 0.7527; 0.2636 0.9845 0.2542; 0.2346 0.7540 0.9989; 0.2298 0.7580 0.5017; 0.2646 0.4922 0.7452; 0.2629 0.4907 0.2461; 0.2539 0.2632 0.9875; 0.2365 0.2564 0.4957", "O": "0.8646 0.8519 0.8713; 0.8800 0.8493 0.6236; 0.8674 0.8545 0.3782; 0.8732 0.8390 0.1321; 0.9335 0.5819 0.8188; 0.8136 0.5885 0.5699; 0.9309 0.5852 0.3190; 0.8143 0.5788 0.0641; 0.8695 0.3426 0.8746; 0.8804 0.3554 0.6222; 0.8633 0.3554 0.3775; 0.8876 0.3415 0.1255; 0.9330 0.0855 0.7690; 0.8058 0.0807 0.5488; 0.9366 0.0845 0.3011; 0.7892 0.0885 0.0717; 0.6160 0.8933 0.8766; 0.6303 0.8928 0.6249; 0.6144 0.8915 0.3752; 0.6290 0.8930 0.1260; 0.6831 0.6572 0.8178; 0.5633 0.6593 0.5668; 0.6826 0.6569 0.3192; 0.5668 0.6593 0.0698; 0.6168 0.3936 0.8720; 0.6318 0.3930 0.6234; 0.6136 0.3926 0.3727; 0.6327 0.3915 0.1244; 0.6810 0.1574 0.8158; 0.5605 0.1579 0.5678; 0.6790 0.1593 0.3166; 0.5478 0.1634 0.0634; 0.3706 0.8521 0.8768; 0.3803 0.8531 0.6270; 0.3663 0.8506 0.3776; 0.3855 0.8553 0.1257; 0.4322 0.5899 0.8177; 0.3152 0.5888 0.5673; 0.4302 0.5856 0.3136; 0.3155 0.5831 0.0663; 0.3733 0.3587 0.8676; 0.3835 0.3528 0.6197; 0.3640 0.3541 0.3692; 0.3853 0.3562 0.1200; 0.4247 0.0928 0.8225; 0.3110 0.0867 0.5695; 0.4299 0.0866 0.3187; 0.2906 0.0836 0.0669; 0.1273 0.8815 0.8705; 0.1281 0.8959 0.6251; 0.1144 0.8931 0.3775; 0.1441 0.8708 0.1362; 0.1803 0.6522 0.8205; 0.0641 0.6591 0.5734; 0.1821 0.6548 0.3260; 0.0698 0.6405 0.0769; 0.1221 0.3899 0.8737; 0.1346 0.3919 0.6222; 0.1169 0.3992 0.3749; 0.1306 0.3556 0.1213; 0.1740 0.1532 0.8265; 0.0597 0.1694 0.5468; 0.1808 0.1581 0.3129"}}, "notes_on_the_results": {"doubts": ["In r²SCAN the tetragonal cell has distorted with the cell's own period, and only 70% of the Hf and Zr that could have eight bonds keep them. That can halve its permittivity. The other methods are in a less distorted form.", "The tetragonal phase's ions don't respond linearly to fields of ±1 MV/cm in r²SCAN+rVV10, so its linear values may hold only for much smaller ones."]}, "run_times": ["one phase's search with PET-MAD, and its r²SCAN+rVV10 relaxations in our DFT code, 3 runs (95 atoms): 400 to 775 s each on 4 vCPUs (AMD EPYC).", "one phase's search with PET-MAD, and its r²SCAN+rVV10 relaxations in our DFT code, 3 runs (95 atoms): 798 to 1,360 s each on 8 vCPUs (AMD EPYC).", "one phase's r²SCAN+rVV10 relaxations in our DFT code as a clamped film, with starts and steps from PET-MAD, 3 runs (95 atoms): 132 to 1,001 s each on 8 vCPUs (AMD EPYC, Intel Xeon).", "r²SCAN+rVV10 relaxations and responses to fields and strains, for 2 phases, in our DFT code (95 atoms): 3,935 s on 16 vCPUs (Intel Xeon Platinum 8488C).", "the phases relaxed again in r²SCAN, in our DFT code, with steps from PET-MAD (95 atoms): 389 s on 8 vCPUs (AMD EPYC 9755).", "r²SCAN relaxations and responses to fields and strains, for 2 phases, in our DFT code (95 atoms): 1,723 s on 16 vCPUs (Intel Xeon).", "the phases relaxed again in PBEsol, in our DFT code, with steps from PET-MAD (95 atoms): 175 s on 8 vCPUs (AMD EPYC 9755).", "PBEsol relaxations and responses to fields and strains, for 2 phases, in our DFT code (95 atoms): 1,002 s on 16 vCPUs (Intel Xeon).", "the phases relaxed again in LDA, in our DFT code, with steps from PET-MAD (95 atoms): 147 s on 8 vCPUs (AMD EPYC 9755).", "LDA relaxations and responses to fields and strains, for 2 phases, in our DFT code (95 atoms): 1,648 s on 16 vCPUs (Intel Xeon).", "HSE06 single points in our DFT code, with a search for lower electronic states (95 atoms): 785 s on 16 vCPUs (Intel Xeon)."]}